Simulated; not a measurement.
{"formula": "C11H10Cl2N2", "space_group": "Cc", "property": "effective masses", "method": {"name": "r²SCAN+rVV10 without spin–orbit coupling or phonons, as the bare bands' conductivity masses, averaged over each edge's carriers at 300 K", "program": "The DFT code and BoltzTraP2 26.3.1"}, "notes": ["A carrier's mass is the harmonic mean over directions.", "The distance to the next band is the least at one k-point, among the states within 0.1 eV of the edge.", "A density-of-states mass gives the effective density of states at 300 K, and can lie under the conductivity mass where a band isn't parabolic.", "Values are capped at 50 mₑ. A heavier mass is only rough, and the interpolation's noise can make it far too light.", "Coordinates of k are in the reciprocal axes of the conventional cell.", "The remaining notes are on the crystal's structure and ground state.", "In a crystal of molecules, the gap in r²SCAN+rVV10 was typically 35 to 45% narrower than by G₀W₀ in our tests."], "structure": {"cell": {"a": 4.568, "b": 17.454, "c": 13.205, "beta": 100.6}, "sites": [["C", "4a", 0, 0.0024, 0], ["C", "4a", 0.0147, 0.0206, 0.8959], ["C", "4a", 0.0791, 0.3638, 0.1388], ["C", "4a", 0.1492, 0.4037, 0.9323], ["C", "4a", 0.1814, 0.0434, 0.0798], ["C", "4a", 0.1913, 0.2831, 0.1275], ["C", "4a", 0.1792, 0.4277, 0.834], ["C", "4a", 0.2058, 0.0797, 0.8756], ["C", "4a", 0.3034, 0.4418, 0.0187], ["C", "4a", 0.3682, 0.1005, 0.0585], ["C", "4a", 0.3749, 0.1186, 0.9556], ["H", "4a", 0.0209, 0.2414, 0.1363], ["H", "4a", -0.0031, 0.3573, 0.9386], ["H", "4a", 0.0486, 0.3723, 0.2179], ["H", "4a", 0.0487, 0.3982, 0.7687], ["H", "4a", 0.1772, 0.0298, 0.1597], ["H", "4a", 0.2101, 0.0941, 0.7963], ["H", "4a", 0.2642, 0.274, 0.0544], ["H", "4a", 0.3342, 0.4627, 0.1741], ["H", "4a", 0.3586, 0.1314, 0.5892], ["H", "4a", 0.5103, 0.1317, 0.1192], ["N", "4a", 0.2779, 0.4233, 0.1163], ["N", "4a", 0.3517, 0.4841, 0.8129], ["Cl", "4a", 0.103, 0.3068, 0.4297], ["Cl", "4a", 0.51, 0.2618, 0.2263]], "relaxed_in": "r²SCAN+rVV10", "starting_structure": "a measured one from the Crystallography Open Database"}, "values": {"electron_mass_mₑ": 31, "electron_masses_by_direction_mₑ": {"at 2° from c": 20, "at 2° from the normal to the bc plane": 30, "along b": "over 50"}, "electron_density_of_states_mass_mₑ": 18, "effective_density_of_conduction_states_at_300_K_per_cm3": 1.9e+21, "conduction_bottom_at": "near k = (0.43, 1, −0.72)", "distance_to_the_next_conduction_band_eV": 0.0, "hole_mass_mₑ": 9.1, "hole_masses_by_direction_mₑ": {"at 7° from a": 5.0, "along b": 15, "at 7° from the normal to the ab plane": 16}, "hole_density_of_states_mass_mₑ": 7.5, "effective_density_of_valence_states_at_300_K_per_cm3": 5.1e+20, "valence_top_at": "Γ", "distance_to_the_next_valence_band_eV": 0.0}, "ground_state": {"method": "r²SCAN+rVV10", "program": "dft", "energy_above_hull_meV_per_atom": 280, "magnetic_order": "none"}, "notes_on_the_results": {"notes": ["The conduction band comes within 0.02 eV of its bottom at Γ too.", "Electrons, whose edge lies at a point near k = (0.43, 1, −0.72): 20.3 mₑ at 2° from c, 29.6 at 2° from the normal to the bc plane and 67 along b, with a harmonic mean of 30.6. Their band comes within 0.02 eV of that edge at Γ, where the gap counts as direct. Their density-of-states mass, with all bands and valleys, is 18.1 mₑ. At the edge's own wavevector, the next band lies 0.05 eV higher. Among the states within 0.1 eV of the edge, that vertical distance falls to zero."], "on_the_method": {"known_error": "We have no test on crystals of molecules or on bands as narrow as its electrons' and holes', whose masses depend strongly on the functional, and whose real carriers often hop as small polarons."}}, "run_times": {"this_property": ["r²SCAN+rVV10 single point with band energies, 5 runs (50 atoms, 20 k-points): from 22 s (bands at 1 k-point) to 1.9 min (bands at 320 k-points) on 16 vCPUs (AMD EPYC), summing to 5.1 min.", "BoltzTraP2, band interpolation and Boltzmann transport (50 atoms, 4 bands, 138 irreducible k-points): 3 s on 4 vCPUs (AMD EPYC).", "Together these used 82 vCPU-minutes."]}}